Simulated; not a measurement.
{"formula": "Tb(SO4)F·H2O", "space_group": "P2_1/c", "property": "elastic stiffness", "method": {"name": "r²SCAN, from the stresses under strains of about 1% with the atoms relaxed, at 0 K", "program": "our DFT code", "known_error": "In our tests of r²SCAN on semiconductors and insulators without moments, the bulk modulus was typically 6% from the measured one (167 crystals), and the shear modulus 4%, mostly too high (57)."}, "notes": ["The constants are the independent ones, in Voigt's notation, with x along a and y in the plane of a and b.", "The first three moduli are a polycrystal's, as Hill's means of Reuss's and Voigt's bounds, and they give the sound speeds and the Debye temperature. The hydrostatic bulk modulus is a single crystal's, in the limit of zero pressure. The minimum conductivity is Cahill's estimate of what vibrations alone would carry in the same solid fully disordered, at high temperature, and isn't the crystal's.", "An elastically stable crystal can still have unstable vibrations.", "With 4f held in the core, any softening from those electrons' order or their response to a strain is left out. In our tests on 19 such crystals of trivalent lanthanides, eight of them elements, the bulk modulus was typically 4% from the measured one.", "The remaining notes are on the crystal's structure and ground state.", "Tb is calculated as trivalent, with its 4f electrons held in the core, so their moment and levels are left out. Its PAW file is pslibrary's, regenerated with an added f projector that was set by agreement with VASP.", "Tb's filled 4f level can really lie above the anions' bands, and narrow the gap greatly.", "The gap in r²SCAN is usually too narrow, unless a real 4f level lies inside it."], "values": {"bulk_modulus_GPa": 62.9, "shear_modulus_GPa": 36.1, "young_modulus_GPa": 91.0, "poisson_ratio": 0.26, "elastically_stable": true, "elastic_constants_GPa": {"C11": 105, "C12": 27.8, "C13": 49.9, "C22": 130, "C23": 33.1, "C33": 109, "C44": 31.0, "C55": 43.2, "C66": 40.3, "C15": -13.6, "C25": -2.6, "C35": 11.0, "C46": -9.8}, "density_g_per_cm3": 4.61, "hydrostatic_bulk_modulus_GPa": 62.7, "bulk_modulus_bounds_GPa": [62.7, 63.0], "shear_modulus_bounds_GPa": [33.7, 38.5], "universal_anisotropy_index": 0.72, "bulk_over_shear_modulus": 1.74, "young_moduli_along_x_y_z_GPa": [73.7, 118, 75.4], "linear_compressibilities_along_x_y_z_per_TPa": [6.0, 5.21, 4.73], "longitudinal_sound_speed_km_per_s": 4.91, "transverse_sound_speed_km_per_s": 2.8, "mean_sound_speed_km_per_s": 3.11, "debye_temperature_K": 423, "minimum_lattice_thermal_conductivity_W_per_m_K": 1.2}, "structure": {"cell": {"a": 4.979, "b": 7.321, "c": 12.084, "beta": 107.31}, "sites": [["Tb", "4e", 0.0277, 0.2091, 0.3117], ["H", "4e", 0.2447, 0.4953, 0.5965], ["H", "4e", 0.3412, 0.6703, 0.5425], ["S", "4e", 0.4024, 0.1412, 0.6131], ["O", "4e", 0.211, 0.6247, 0.5819], ["O", "4e", 0.2364, 0.5254, 0.103], ["O", "4e", 0.2926, 0.5989, 0.834], ["O", "4e", 0.3182, 0.2215, 0.1864], ["O", "4e", 0.3639, 0.2201, 0.4966], ["F", "4e", 0.1711, 0.5007, 0.3205]], "relaxed_in": "r²SCAN", "starting_structure": "a measured one from the Crystallography Open Database"}, "ground_state": {"method": "r²SCAN", "program": "our DFT code", "energy_above_hull_meV_per_atom": 0, "magnetic_order_without_4f_moments": "none"}, "run_times": {"this_property": ["Our DFT code, r²SCAN relaxation in a fixed cell for the elastic constants, 9 runs (40 atoms, 40 k-points): from 29 s (7 steps) to 51 s (9 steps) on 16 vCPUs (AMD EPYC), summing to 6.2 min."]}}